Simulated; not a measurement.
{"formula": "Mg2Pt9In", "space_group": "P4/mmm", "property": "orbital make-up of the electronic states", "method": {"name": "r²SCAN, with Löwdin's projections of the states", "program": "our DFT code", "known_error": "In our tests on 61 crystals, our DFT code and VASP agreed within 0.05 eV on a centre and 1 point on a share nine times in ten, but another choice of orbitals often changes a share by 10 to 60% of itself, and typically moves a centre by 0.1 eV, or by 0.3 for an early metal's d and 0.7 for a metal's p."}, "notes": ["Our DFT code projects the states on free atoms' orbitals, made orthogonal by Löwdin's method, and our own script averages over energy, so counts and shares are approximate.", "A shell's centre is the mean energy of the middle 80% of its filled states, over all its element's atoms, and its marks are the means around their 10% and 90% points. Its count includes its share of the bonds, so a formally empty shell has one too.", "Energies are from the Fermi level, and states are counted down to −12 eV, or −17 for In 5s and In 5p. A shell may have gaps between its marks, so its centre is a mean and needn't be a level. Weight in a distant band can pull a mark far out, and the centre too.", "Densities of states are of both spins, and are converged to about 5%, except beside narrow peaks and in dips. Those at the Fermi level are averaged over about 0.1 eV, so beside a steep edge they take in its tail.", "The rest of the states lies in shells that aren't named, such as most elements' outer s, or in no orbital, as between the atoms. Most metals' empty p shells aren't projected on, so their neighbours' counts and shares take in part of that weight.", "These states are calculated without spin–orbit coupling, which would split In 5p and Pt 5d."], "structure": {"cell": {"a": 3.954, "c": 11.895}, "sites": [["Mg", "2g", 0, 0, 0.3359], ["Pt", "1c", 0.5, 0.5, 0], ["Pt", "2e", 0, 0.5, 0.5], ["Pt", "2h", 0.5, 0.5, 0.3365], ["Pt", "4i", 0, 0.5, 0.1728], ["In", "1a", 0, 0, 0]], "relaxed_in": "r²SCAN", "starting_structure": "a calculated one from the Alexandria database"}, "values": {"filled_shells": {"Pt 5d": {"electrons_per_atom": 9.0, "centre_eV": -3.25, "lower_mark_eV": -5.6, "upper_mark_eV": -1.0}, "In 5s": {"electrons_per_atom": 1.2, "centre_eV": -6.25, "lower_mark_eV": -9.3, "upper_mark_eV": -0.4}, "In 5p": {"electrons_per_atom": 2.1, "centre_eV": -4.73, "lower_mark_eV": -7.7, "upper_mark_eV": -1.4}}, "states_at_the_fermi_level_per_eV_per_atom": 0.8, "mean_states_per_eV_per_atom_in_ranges_from_the_fermi_level": {"−1.5 to 0 eV": 0.9, "−0.3 to 0 eV": 0.84, "0 to 0.3 eV": 0.73, "0 to 1.5 eV": 0.31}, "shares_at_the_fermi_level_percent": {"Pt 5d": 81, "In 5s": 1, "In 5p": 1, "the rest": 17}, "states_at_the_fermi_level_per_eV_per_atom_of_its_element": {"Pt 5d": 0.86, "In 5s": 0.14, "In 5p": 0.13}}, "ground_state": {"method": "r²SCAN", "program": "our DFT code", "energy_above_hull_meV_per_atom": 2, "magnetic_order": "none"}, "notes_on_the_results": {"notes": ["Within 1.5 eV of the Fermi level the density of states, per eV and atom and averaged over about 0.1 eV, is highest (1.69) at the lower end of that range. Within 1.5 eV of the Fermi level it is lowest (0.081) at +1.35 eV."]}, "run_times": {"this_property": ["Our DFT code, r²SCAN single point with density of states (12 atoms, 243 k-points, 1,734-point k-mesh for the density of states): 18 s on 16 vCPUs (AMD EPYC)."]}}